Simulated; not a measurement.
{"step": "CH3OH* → CH2OH* + H*", "covered_by": "(CH3)3CN*, 5 in the cell, or 2.9 a nm²", "face": "Mo(110)", "about": "Part of a network of reactions for the thermal atomic layer deposition of Mo on itself. The slab was cut from the crystal at rev-vdW-DF2's lattice (a = 3.149 Å), and is 6.7 Å thick, with its lowest 50% of atoms held. In rev-vdW-DF2's tests of this slab with Cl, CO and an adatom, a finer k-mesh than the energies' moved an energy of adsorption by up to 0.03 eV (1.5%), a wider cell (where the site was the same) by 0.02 eV (0.8%), and more held layers by 0.02 eV (0.9%), where the percentages are of those energies' mean size. ", "method": "Plane-wave PAW DFT in our DFT code. rev-vdW-DF2 made the structures and vibrations, from starts that learned potentials proposed, and r²SCAN+rVV10, optB88-vdW and RPBE are single points on those structures. optB88-vdW is close kin to rev-vdW-DF2, so their agreement shows little. RPBE has no dispersion, so it binds large fragments too weakly, to the slab and to each other. A star marks what is adsorbed. Energies are electronic, with no zero-point energy unless they say so. PET-MAD ran with D3 dispersion. The slab is Mo100, with its lowest 50 atoms held, in a cell of 1.75 nm² by 25 Å, with a dipole correction. Its k-mesh is 2×2 shifted for structures and 3×3 for energies, which are extrapolated from a Gaussian smearing of 0.2 eV. Each energy had a search for lower electronic states. rev-vdW-DF2's also tested for a magnet, and the other methods have spin only where it found one. In a bond or a structure the slab's atoms are marked (s) and the layer's (l), and z is from the slab's highest atom under the layer alone. Atoms count as bonded within 1.22 times the sum of their covalent radii plus 0.1 Å, and hollows of different stacking aren't told apart. Wavenumbers are with the slab held still, so by the reduced mass the stretch of a bond to one of its atoms is too low, by up to about half where that atom is much the lighter. The layer is held still too, so the stretch of a heavy atom's bond to one of its light atoms can be several times too low. The layer's copies are spectators, and whatever the equation names is added to them. Every structure has that same count, which stay whole on the slab but are arranged anew, and its energy is taken against the layer alone, as its own search arranged it, which needn't be the lowest way. What is added can squeeze the spectators into the rest of a small cell, which can cost more than on a wide face at this coverage. Only a metal atom that is added, bare or in a complex, may bond to spectators, and not if one of its ligands is their like. Any other bond to one counts as another species, and so as another step. Whether such a layer would form, or last at a process's temperature, isn't tested here. Each reactant and product is at its lowest found, in a cell of its own with the whole layer.", "the_layer_alone_in_rev-vdW-DF2": {"copies_by_their_bonds": {"N to 3 Mo": 5}}, "search": "The learned potential PET-MAD began 18 scans and 40 guesses with the bonds half made, tried tops in 96 further arrangements of the spectators, and refined the lowest. DFT tried 3 of its lowest paths, and a lower one may exist. Moves between sites, of the spectators too, are taken to be faster than the step.", "known_errors": ["Against 15 barriers of small molecules on Ru, Rh, Ir and NiAl, derived from measurements (three are those of functionals that match molecular beams, one of them RPBE), the mean absolute error was 0.41 eV (46% of the mean size) in rev-vdW-DF2, 0.50 (55%) in r²SCAN+rVV10, 0.35 (39%) in optB88-vdW and 0.16 (18%) in RPBE. On average rev-vdW-DF2 put the 7 from the gas 0.56 eV (77%) too low, the 5 splittings on the surface 0.29 eV (31%) too low and the 3 recombinations 0.28 eV (22%) too high. In rev-vdW-DF2, 29 differences between them of over 0.2 eV (0.87 on average) were 58% off, and 86% had the right sign. So rev-vdW-DF2 missed our pass mark (0.2 eV and 25%, with differences under 50% off and 85% right in sign). RPBE met it. Trends between faces are barely tested. No measured case had a halogen, a precursor or a large ligand, or was on Mo or a silicide.", "That check is of clean faces. Among spectators only two values were checked, water's binding among O on Ru and CO's barrier to burning among O on Rh (with 0.44 of a layer, against the measured 0.5), and the mean absolute error was 0.18 eV (20% of the mean size) in rev-vdW-DF2, 0.33 (37%) in r²SCAN+rVV10, 0.18 (21%) in optB88-vdW and 0.27 (30%) in RPBE. These are too few for a pass.", "A lower arrangement may exist. A fragment that is no step's reactant has seldom had such a start.", "Of 161 random states and tops on covered faces, a search twice as long from another seed found one lower by over 0.1 eV for 29 (18%), by 1.12 eV at most, and only a higher one for 25. It found one for 1 of the 2 that had none.", "In 14 random cases with no spin in the narrower cells, VASP's r²SCAN+rVV10 gave the saddles' heights over their two ends within 0.008 eV of this program's on average (1.0% of their mean size), and 0.04 eV at worst."], "outcome": "The top is a saddle that was converged on DFT's forces, with a negative curvature along its mode. DFT relaxations from its two sides gave the structures before and after it. Those could stop at 0.05 eV/Å, so either may be a shelf and no true minimum.", "top_above_the_reactants_eV": {"covered": {"rev-vdW-DF2": 0.81, "r²SCAN+rVV10": 0.86, "optB88-vdW": 0.91, "RPBE": 0.97, "range": "0.16 eV, 18% of their mean size (0.10 eV without RPBE)"}, "clean": {"rev-vdW-DF2": 0.69, "r²SCAN+rVV10": 0.72, "optB88-vdW": 0.78, "RPBE": 0.91}}, "top_above_the_free_molecule_eV": {"covered": {"rev-vdW-DF2": 0.34, "r²SCAN+rVV10": 0.29, "optB88-vdW": 0.36, "RPBE": 1.45, "range": "1.16 eV, 190% of their mean size (0.07 eV without RPBE)", "signs": "agree"}, "clean": {"rev-vdW-DF2": -0.15, "r²SCAN+rVV10": -0.25, "optB88-vdW": -0.09, "RPBE": 0.63}}, "top_above_the_products_eV": {"covered": {"rev-vdW-DF2": 1.52, "r²SCAN+rVV10": 1.72, "optB88-vdW": 1.5, "RPBE": 1.35, "range": "0.37 eV, 24% of their mean size (0.22 eV without RPBE)"}, "clean": {"rev-vdW-DF2": 1.25, "r²SCAN+rVV10": 1.38, "optB88-vdW": 1.25, "RPBE": 1.17}}, "reaction_energy_eV": {"covered": {"rev-vdW-DF2": -0.71, "r²SCAN+rVV10": -0.86, "optB88-vdW": -0.59, "RPBE": -0.38, "range": "0.48 eV, 76% of their mean size (0.27 eV without RPBE)", "signs": "agree"}, "clean": {"rev-vdW-DF2": -0.56, "r²SCAN+rVV10": -0.66, "optB88-vdW": -0.47, "RPBE": -0.26}}, "rise_of_the_top_from_the_clean_face_eV": {"rev-vdW-DF2": 0.48, "r²SCAN+rVV10": 0.54, "optB88-vdW": 0.45, "RPBE": 0.82, "range": "0.37 eV, 65% of their mean size (0.09 eV without RPBE)", "signs": "agree"}, "rates": {"about": "By transition-state theory, at kT/h over the highest in free energy of the top and the two sides, with no tunnelling, diffusion or count of equivalent paths. Where two fragments meet, a constant is per site, and is to be multiplied by both coverages. The adsorbate's atoms vibrate harmonically on a rigid slab, with imaginary modes and those under 50 cm⁻¹ raised to that, which understates the entropy of what is loosely bound. They leave out the layer's own vibrations and the entropy of its arrangements.", "°C": [200, 300, 400], "forward": {"rev-vdW-DF2_zero_point_change_to_the_top_eV": -0.15, "rev-vdW-DF2_prefactor_over_the_top_at_300_°C_per_s": "1.2e+12", "log10_rate_constant_per_s": {"rev-vdW-DF2": [5.1, 6.3, 7.2], "r²SCAN+rVV10": [4.5, 5.9, 6.8], "optB88-vdW": [4.0, 5.4, 6.5], "RPBE": [3.3, 4.9, 6.0], "range": [1.8, 1.4, 1.2], "range_without_RPBE": [1.1, 0.9, 0.7]}}, "backward": {"rev-vdW-DF2_zero_point_change_to_the_top_eV": 0.01, "rev-vdW-DF2_prefactor_over_the_top_at_300_°C_per_s": "1.3e+13", "log10_rate_constant_per_s": {"rev-vdW-DF2": [-3.2, -0.3, 1.7], "r²SCAN+rVV10": [-5.4, -2.1, 0.2], "optB88-vdW": [-3.0, -0.2, 1.9], "RPBE": [-1.4, 1.2, 3.0], "range": [4.0, 3.3, 2.8], "range_without_RPBE": [2.4, 1.9, 1.7]}}, "from_the_gas": {"about": "Of an ideal gas that is trapped at every collision, and then either leaves or takes this step, on 15 sites a nm². It assumes a free way to where the path begins, which may be a ready hole in the layer, so the real chance may be orders of magnitude lower.", "collisions_per_site_and_s_at_10_Pa": [14000.0, 13000.0, 12000.0], "log10_chance_per_collision_if_the_way_in_is_free": {"rev-vdW-DF2": [-7.0, -6.5, -6.0], "r²SCAN+rVV10": [-6.5, -6.0, -5.7], "optB88-vdW": [-7.2, -6.6, -6.2], "RPBE": [-18.8, -16.2, -14.4], "range": [12.3, 10.2, 8.7], "range_without_RPBE": [0.7, 0.6, 0.5]}}}, "in_rev-vdW-DF2": {"apart": {"CH3OH*": "O to 1 Mo", "CH2OH*": "C to 2 Mo; O to 1 Mo", "H*": "H to 3 Mo"}, "along_the_path": {"before": {"eV_against_the_top_on_the_structures_mesh": -0.8, "parting_C1–H4_Å": 1.1, "bonded": "O to 1 Mo"}, "top": {"eV_against_the_top_on_the_structures_mesh": 0.0, "parting_C1–H4_Å": 1.48, "bonded": "C to 1 Mo; H to 1 Mo; O to 1 Mo"}, "after": {"eV_against_the_top_on_the_structures_mesh": -1.02, "parting_C1–H4_Å": 2.61, "bonded": "C to 2 Mo; H to 1 Mo; H to 3 Mo; O to 1 Mo"}}, "at_the_top": {"bonds_to_the_slab_Å": {"C1–Mo(s)": [2.37], "H4–Mo(s)": [1.82], "O5–Mo(s)": [2.29]}, "own_bonds_Å": {"C1–H2": 1.1, "C1–H3": 1.09, "C1–O5": 1.45, "O5–H6": 0.99}, "bader_charge_e": -0.41, "bader_charges_e": {"C1": 0.19, "H2": 0.03, "H3": 0.05, "H4": -0.14, "O5": -1.08, "H6": 0.54}, "work_function_eV": {"the_layer_alone": 3.5, "with_it": 3.39}, "wavenumbers_cm-1": "1093i 153 161 228 280 382 417 610 695 895 1021 1145 1265 1373 1682 2967 3038 3407", "to_the_nearest_spectators_Å": ["H3–H(l) 1.97", "H6–H(l) 2.17", "H2–H(l) 2.20"], "structure_Å": "C1 0.00 0.00 2.20; H2 0.41 -0.40 3.13; H3 0.15 1.08 2.19; H4 0.54 -1.12 1.39; O5 -1.44 -0.18 2.16; H6 -1.66 -1.13 2.27; Mo(s) 0.82 -0.01 -0.03; Mo(s) -1.96 0.11 -0.05; H(l) -0.10 2.61 3.41; H(l) -2.29 -3.10 2.94; H(l) 0.11 -2.58 3.24"}}, "notes": ["Some of the clean face's values are from a cell of another width.", "In RPBE the reactant lies above the free molecule at this structure, so barriers and rates from that state mean little there."], "run_times": ["a search for a fragment's layers with the learned potential PET-MAD (226 atoms): 4,236 s on 16 vCPUs (AMD EPYC).", "anneals by molecular dynamics, and relaxations with a learned potential, and not DFT (170 atoms): 142 s on one shared H100.", "relaxations with a learned potential, and not DFT (170 atoms): 2 s on one shared H100.", "rev-vdW-DF2 relaxation of a slab in our DFT code, 4 runs (170 atoms): 277 to 563 s each on 16 vCPUs (AMD EPYC).", "a run of our DFT code that needed more memory, 2 runs (170 to 176 atoms): 297 to 564 s each on 16 vCPUs (AMD EPYC, Intel Xeon).", "rev-vdW-DF2 single point on a slab in our DFT code, with a search for lower electronic states, 2 runs (170 to 176 atoms): 303 to 585 s each on 32 vCPUs (AMD EPYC, Intel Xeon).", "a search for a fragment's poses with the learned potential PET-MAD (106 atoms): 229 s on 16 vCPUs (AMD EPYC).", "a search for a step's saddles with the learned potential PET-MAD, 2 runs (106 to 176 atoms): 1,383 to 2,504 s each on 16 vCPUs (AMD EPYC, Intel Xeon).", "a search for a fragment's poses among spectators with the learned potential PET-MAD (176 atoms): 654 s on 16 vCPUs (AMD EPYC).", "rev-vdW-DF2 search for a saddle and its ends in our DFT code, with the learned potential PET-MAD choosing the steps (176 atoms): 2,932 s on 16 vCPUs (Intel Xeon).", "r²SCAN+rVV10 single point on a slab in our DFT code, with a search for lower electronic states, 2 runs (170 to 176 atoms): 345 to 400 s each on 16 vCPUs (AMD EPYC).", "optB88-vdW single point on a slab in our DFT code, with a search for lower electronic states, 2 runs (170 to 176 atoms): 108 to 281 s each on 16 vCPUs (AMD EPYC, Intel Xeon).", "RPBE single point on a slab in our DFT code, with a search for lower electronic states, 2 runs (170 to 176 atoms): 95 to 141 s each on 16 vCPUs (AMD EPYC).", "rev-vdW-DF2 single point on a slab in our DFT code, with a search for lower electronic states (170 atoms): 82 s on 16 vCPUs (AMD EPYC).", "rev-vdW-DF2 force constants of an adsorbate by finite differences in our DFT code (176 atoms): 1,899 s on 16 vCPUs (AMD EPYC)."]}